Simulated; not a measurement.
{"formula": "Ca2SnTe3", "space_group": "Immm", "property": "dielectric response", "method": {"name": "r²SCAN perturbation theory for the field, and r²SCAN+rVV10 finite displacements for the vibrations, at 0 K", "program": "dft", "known_error": "In our tests against measurements, in r²SCAN, electronic permittivities of main-group and closed-shell compounds were typically 4% too high (65 crystals), and static ones over 40 were from 6 to 130% too high, the largest worst (8, mostly measured at room temperature)."}, "notes": ["In our tests on crystals that have gaps under 1.5 eV and no Pb or Bi, the electronic permittivity was up to 40% off.", "The indices and the reflectance, at normal incidence, hold well below the gap and above the vibrations, and the polarisability is by Clausius and Mossotti's relation. A single permittivity is a mean over directions, and the single index and the reflectance follow from the mean electronic permittivity. The principal indices are listed lowest first, and the birefringence is their spread.", "Tensors have x along a and y in the plane of a and b, and a Born tensor is that of the atom at its site's listed position, with a row for each direction of the field. An element's sites are numbered in the structure's order.", "The listed frequencies are harmonic, at Γ and transverse, with each degenerate set given once. Stability away from Γ wasn't calculated.", "The values leave out spin–orbit coupling.", "The remaining notes are on the crystal's structure and ground state.", "The gap in r²SCAN+rVV10 is typically 20 to 30% too narrow, by our tests."], "caution": "Some of these results are doubtful; see the notes after them.", "values": {"static_permittivity": 47.0, "electronic_permittivity": 10.9, "ionic_permittivity": 36.1, "refractive_index": 3.3, "principal_refractive_indices": [2.915, 3.025, 3.878], "birefringence": 0.963, "reflectance_below_the_gap": 0.286, "electronic_polarisability_Å3_per_formula_unit": 35.4, "static_permittivity_tensor": [[37.3, 0, 0], [0, 84.1, 0], [0, 0, 19.6]], "electronic_permittivity_tensor": [[9.15, 0, 0], [0, 15.0, 0], [0, 0, 8.5]], "born_charges_e": [{"site": "Ca", "mean": 2.32, "tensor": [[2.31, 0, 0], [0, 2.04, 0], [0, 0, 2.62]]}, {"site": "Sn", "mean": 4.97, "tensor": [[4.75, 0, 0], [0, 6.58, 0], [0, 0, 3.58]]}, {"site": "Te1", "mean": -3.7, "tensor": [[-2.3, 0, 0], [0, -6.38, 0], [0, 0, -2.41]]}, {"site": "Te2", "mean": -2.96, "tensor": [[-3.53, 0, 0], [0, -2.14, 0], [0, 0, -3.2]]}], "infrared_active_frequencies_cm-1": [50, 53, 59, 83, 97, 100, 159, 168, 169], "permittivity_that_each_adds": [21.7, 7.51, 0.38, 0.52, 2.23, 0.38, 1.36, 0.93, 1.09], "other_optical_frequencies_cm-1": [70, 89, 102, 150, 173, 182], "highest_polar_longitudinal_frequency_cm-1": 208}, "structure": {"cell": {"a": 4.493, "b": 6.347, "c": 13.545}, "sites": [["Ca", "4i", 0, 0, 0.3342], ["Sn", "2a", 0, 0, 0], ["Te", "2d", 0.5, 0, 0.5], ["Te", "4j", 0.5, 0, 0.1673]], "relaxed_in": "r²SCAN+rVV10", "starting_structure": "a calculated one from the Alexandria database"}, "ground_state": {"method": "r²SCAN+rVV10", "program": "dft", "energy_above_hull_meV_per_atom": 27, "magnetic_order": "none"}, "notes_on_the_results": {"notes": ["The least direct gap is only 1.40 eV in r²SCAN+rVV10, whose gaps are usually too narrow, so the electronic permittivity and the figures that grow with it may be too large. In our tests r²SCAN's ε∞ was 7% above measurement in GaAs, but 29% in Cu₂O, whose band edge has d states.", "Of the 36.1 that the ions add to the mean permittivity, 21.7 comes from the vibration at 50 cm⁻¹ (kinetic energy 65% Sn and 35% Te) and 7.51 from that at 53 cm⁻¹ (80% Sn and 17% Te). The polar vibrations' mean frequency, weighted by what each adds and taken over inverse squares, is 55 cm⁻¹.", "The lowest optical vibration's kinetic energy is 65% Sn and 35% Te, and the highest one's 96% Ca.", "The structure's symmetry forbids piezoelectricity."]}, "run_times": {"this_property": ["r²SCAN+rVV10 finite-difference Γ-point phonons with their ground state (6 atoms, 135 k-points): 97 s on 16 vCPUs (Intel Xeon).", "r²SCAN DFPT permittivity and Born charges with their ground state (6 atoms, 135 k-points, 540-point k-mesh for the density and further k-points of its own for the field's response): 52 s on 16 vCPUs (AMD EPYC).", "Together these used 40 vCPU-minutes."]}}